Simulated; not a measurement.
{"formula": "Sc2ZrGa6", "space_group": "P6/mmm", "property": "Bader charges", "method": {"name": "r²SCAN, with Bader's analysis of the density", "program": "our DFT code", "known_error": "In our tests on over 100 crystals, our DFT code's and VASP's mean charges of an element differed by 0.01 e in the median, and by about 0.3 e at most, in perchlorates, where our DFT code's match a calculation with all the electrons."}, "notes": ["A Bader charge is not an oxidation state: in a salt it's usually smaller, and in an alloy it also counts how the atoms share the space.", "Our own script averages the atoms' charges, and gives any maximum of the density on a bond between two like atoms of a non-metal or metalloid to those atoms.", "Electrons between the atoms, as in an electride, count as an atom's unless the density has a maximum there."], "structure": {"cell": {"a": 7.359, "c": 3.352}, "sites": [["Sc", "2c", "1/3", "2/3", 0], ["Zr", "1a", 0, 0, 0], ["Ga", "6k", 0.3338, 0, 0.5]], "relaxed_in": "r²SCAN", "starting_structure": "a calculated one from the Alexandria database"}, "values": {"mean_charges_e": {"Sc": 1.42, "Zr": 1.3, "Ga": -0.69}, "mean_basin_volumes_Å3": {"Sc": 12.0, "Zr": 15.8, "Ga": 19.6}}, "ground_state": {"method": "r²SCAN", "program": "our DFT code", "energy_above_hull_meV_per_atom": 41, "magnetic_order": "none"}, "run_times": {"this_property": ["Our DFT code, r²SCAN single point with Bader charges (9 atoms, 735 k-points): 11 s on 4 vCPUs (AMD EPYC)."]}}